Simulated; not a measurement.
{"formula": "TmAu", "space_group": "Pm-3m", "property": "formation and cohesive energy", "units": {"formation energy": "eV per atom"}, "notes": ["The measured volume is a single paper's, mostly at room temperature, and other papers' can differ from it by 1 or 2%.", "These energies are for 0 K, without zero-point motion, and without spin–orbit coupling unless their method names it.", "The starting structure is a measured one from the Crystallography Open Database, with 2 atoms in the primitive cell.", "Our PAW files hold the 4f electrons of Tm in the core, as those of a trivalent ion, so its 4f moments and levels are left out unless a method treats that shell by name.", "A method without structure_from relaxed the crystal itself. Its time sums all of its runs on this crystal, with any search of magnetic orders. A method with structure_from starts from that ground state, whose runs its time leaves out, and so does one with relaxed_again_from, which then relaxes the crystal by its own method. Runs on elements and free atoms, which many crystals share, are mostly left out too. Machines differ, so like runs' times can differ severalfold. K-points are counted before symmetry."], "calculated": {"learned potentials": [{"method": "MACE-MPA-0 (a learned potential that was trained on PBE), at its own relaxed structure and not DFT's", "program": "UPET 0.3.1; MACE 0.3.16; ASE 3.30", "values": {"formation energy": -0.896}, "vCPU_hours": 0.15, "longest_run": "The learned potentials MACE-MPA-0, PET-MAD, PET-OMat and PET-OMATPES, relaxation in each (1 atom): 28 s on 4 vCPUs (AMD EPYC)", "time_is_shared_with": ["PET-OMat"]}, {"method": "PET-OMat (a learned potential that was trained on PBE), at its own relaxed structure and not DFT's", "program": "UPET 0.3.1; MACE 0.3.16; ASE 3.30", "values": {"formation energy": -0.905}, "vCPU_hours": 0.15, "longest_run": "The learned potentials MACE-MPA-0, PET-MAD, PET-OMat and PET-OMATPES, relaxation in each (1 atom): 28 s on 4 vCPUs (AMD EPYC)", "time_is_shared_with": ["MACE-MPA-0"]}], "the local density approximation": [{"method": "LDA", "program": "our DFT code", "notes": ["Its PAW files were made for PBE, and in tests two programs' LDA formation energies typically differed by 0.01 eV per atom, and by 0.02 in oxides."], "values": {"formation energy": -0.932}, "volume_above_measured_percent": -5.4, "vCPU_hours": 0.048, "longest_run": "Our DFT code, LDA relaxation (2 atoms, 2,000 k-points, 7 steps): 17 s on 4 vCPUs (Intel Xeon)"}], "GGAs": [{"method": "AM05", "program": "VASP 6.6.1", "values": {"formation energy": -0.876}, "volume_above_measured_percent": -2.0}, {"method": "BLYP", "program": "our DFT code", "values": {"formation energy": -0.978}, "volume_above_measured_percent": 7.7, "vCPU_hours": 0.058, "longest_run": "Our DFT code, BLYP relaxation (2 atoms, 2,048 k-points, 8 steps): 20 s on 4 vCPUs (Intel Xeon)"}, {"method": "PBE", "program": "VASP 6.6.1", "values": {"formation energy": -0.899}, "volume_above_measured_percent": 2.8}, {"method": "PBE", "program": "our DFT code", "values": {"formation energy": -0.9}, "volume_above_measured_percent": 2.8, "vCPU_hours": 0.047, "longest_run": "Our DFT code, PBE relaxation (2 atoms, 2,048 k-points, 7 steps): 16 s on 4 vCPUs (Intel Xeon)"}, {"method": "PBEsol", "program": "our DFT code", "values": {"formation energy": -0.907}, "volume_above_measured_percent": -2.2, "vCPU_hours": 0.044, "longest_run": "Our DFT code, PBEsol relaxation (2 atoms, 5,324 k-points, 4 steps): 14 s on 4 vCPUs (Intel Xeon)"}, {"method": "PBEsol", "program": "VASP 6.6.1", "values": {"formation energy": -0.905}, "volume_above_measured_percent": -2.1}, {"method": "revPBE", "program": "our DFT code", "values": {"formation energy": -0.889}, "volume_above_measured_percent": 5.0, "vCPU_hours": 0.043, "longest_run": "Our DFT code, revPBE relaxation (2 atoms, 2,048 k-points, 7 steps): 12 s on 4 vCPUs (Intel Xeon)"}, {"method": "RPBE", "program": "our DFT code", "values": {"formation energy": -0.885}, "volume_above_measured_percent": 5.9, "vCPU_hours": 0.05, "longest_run": "Our DFT code, RPBE relaxation (2 atoms, 2,048 k-points, 7 steps): 17 s on 4 vCPUs (Intel Xeon)"}], "GGAs with dispersion forces": [{"method": "BEEF-vdW", "program": "VASP 6.6.1", "values": {"formation energy": -0.854}, "volume_above_measured_percent": 4.5}, {"method": "optB86b-vdW", "program": "VASP 6.6.1", "values": {"formation energy": -0.931}, "volume_above_measured_percent": -0.2}, {"method": "optB88-vdW", "program": "VASP 6.6.1", "values": {"formation energy": -0.962}, "volume_above_measured_percent": 1.5}, {"method": "PBE+D3", "program": "our DFT code", "values": {"formation energy": -0.896}, "volume_above_measured_percent": -1.1, "vCPU_hours": 0.046, "longest_run": "Our DFT code, PBE+D3 relaxation (2 atoms, 2,048 k-points, 7 steps): 15 s on 4 vCPUs (Intel Xeon)"}, {"method": "rev-vdW-DF2", "program": "VASP 6.6.1", "values": {"formation energy": -0.934}, "volume_above_measured_percent": 0.1}, {"method": "revPBE+D3", "program": "our DFT code", "values": {"formation energy": -0.868}, "volume_above_measured_percent": -2.2, "vCPU_hours": 0.046, "longest_run": "Our DFT code, revPBE+D3 relaxation (2 atoms, 2,048 k-points, 7 steps): 13 s on 4 vCPUs (Intel Xeon)"}, {"method": "rVV10", "program": "VASP 6.6.1", "values": {"formation energy": -0.895}, "volume_above_measured_percent": 4.8}, {"method": "vdW-DF-cx", "program": "VASP 6.6.1", "values": {"formation energy": -0.924}, "volume_above_measured_percent": -1.6}, {"method": "vdW-DF2", "program": "VASP 6.6.1", "values": {"formation energy": -0.943}, "volume_above_measured_percent": 11.1}, {"method": "vdW-DF3-opt2", "program": "VASP 6.6.1", "values": {"formation energy": -0.936}, "volume_above_measured_percent": -0.4}, {"method": "BEEF-vdW, with its ensemble's spread", "program": "VASP 6.6.1", "relaxed_again_from": "r²SCAN", "uncertainty_of_the_calculation": {"formation energy": 0.15}, "values": {"formation energy": -0.854}}], "meta-GGAs": [{"method": "LAK", "program": "VASP 6.6.1", "values": {"formation energy": -0.845}, "volume_above_measured_percent": 4.9}, {"method": "MS2", "program": "VASP 6.6.1", "values": {"formation energy": -0.874}, "volume_above_measured_percent": -2.0}, {"method": "OFR2", "program": "VASP 6.6.1", "notes": ["In our tests this functional took one or more elements, which it isn't run on, to energies that seem too low by over 0.1 eV per atom. A compound could do the same."], "values": {"formation energy": -0.918}, "volume_above_measured_percent": -2.0}, {"method": "revTPSS", "program": "VASP 6.6.1", "notes": ["In our tests this functional took one or more elements, which it isn't run on, to energies that seem too low by over 0.1 eV per atom. A compound could do the same."], "values": {"formation energy": -0.845}, "volume_above_measured_percent": -1.3}, {"method": "r²SCAN", "program": "our DFT code", "values": {}, "volume_above_measured_percent": 0.0}, {"method": "r²SCAN", "program": "VASP 6.6.1", "values": {}, "volume_above_measured_percent": 0.2}, {"method": "r²SCAN+D3", "program": "our DFT code", "values": {"formation energy": -0.968}, "volume_above_measured_percent": -1.6, "vCPU_hours": 0.068, "longest_run": "Our DFT code, r²SCAN+D3 relaxation (2 atoms, 5,324 k-points, 5 steps): 13 s on 4 vCPUs (Intel Xeon)"}, {"method": "r²SCAN+D4", "program": "our DFT code", "values": {"formation energy": -0.962}, "volume_above_measured_percent": -0.9, "vCPU_hours": 0.066, "longest_run": "Our DFT code, r²SCAN+D4 relaxation (2 atoms, 5,324 k-points, 5 steps): 15 s on 4 vCPUs (Intel Xeon)"}, {"method": "r²SCAN+rVV10", "program": "our DFT code", "values": {}, "volume_above_measured_percent": -1.5}, {"method": "SCAN", "program": "VASP 6.6.1", "values": {"formation energy": -1.132}, "volume_above_measured_percent": -2.7}, {"method": "r²SCAN+rVV10, corrected for spin–orbit coupling", "program": "our DFT code", "structure_from": "r²SCAN+rVV10", "spin_orbit_shift_from": {}, "values": {}}, {"method": "r²SCAN, corrected for spin–orbit coupling", "program": "our DFT code", "structure_from": "r²SCAN", "spin_orbit_shift_from": {}, "values": {}}], "hybrid functionals": [{"method": "B3LYP", "program": "our DFT code", "values": {"formation energy": -0.989}, "volume_above_measured_percent": 5.4, "vCPU_hours": 1.0, "longest_run": "Our DFT code, B3LYP relaxation (2 atoms, 11×11×11 k-mesh, 5 steps): 3.6 min on 16 vCPUs (AMD EPYC)"}, {"method": "HSE06", "program": "our DFT code", "values": {"formation energy": -0.904}, "volume_above_measured_percent": 1.5, "vCPU_hours": 0.85, "longest_run": "Our DFT code, HSE06 relaxation (2 atoms, 11×11×11 k-mesh, 4 steps): 2.8 min on 16 vCPUs (AMD EPYC)"}, {"method": "HSE06+D3", "program": "our DFT code", "values": {}, "volume_above_measured_percent": -4.0, "vCPU_hours": 0.92, "longest_run": "Our DFT code, HSE06+D3 relaxation (2 atoms, 11×11×11 k-mesh, 5 steps): 3.1 min on 16 vCPUs (AMD EPYC)"}, {"method": "HSEsol", "program": "our DFT code", "values": {"formation energy": -0.922}, "volume_above_measured_percent": -1.7, "vCPU_hours": 0.77, "longest_run": "Our DFT code, HSEsol relaxation (2 atoms, 11×11×11 k-mesh, 4 steps): 2.6 min on 16 vCPUs (AMD EPYC)"}, {"method": "PBE0", "program": "our DFT code", "values": {}, "volume_above_measured_percent": 1.5, "vCPU_hours": 0.81, "longest_run": "Our DFT code, PBE0 relaxation (2 atoms, 11×11×11 k-mesh, 4 steps): 2.8 min on 16 vCPUs (AMD EPYC)"}, {"method": "r²SCAN0", "program": "our DFT code", "values": {"formation energy": -0.952}, "volume_above_measured_percent": -0.1, "vCPU_hours": 0.89, "longest_run": "Our DFT code, r²SCAN0 relaxation (2 atoms, 11×11×11 k-mesh, 4 steps): 3.0 min on 16 vCPUs (AMD EPYC)"}, {"method": "r²SCANh", "program": "our DFT code", "values": {"formation energy": -0.962}, "volume_above_measured_percent": -0.2, "vCPU_hours": 1.0, "longest_run": "Our DFT code, r²SCANh relaxation (2 atoms, 11×11×11 k-mesh, 4 steps): 3.6 min on 16 vCPUs (AMD EPYC)"}, {"method": "HSE06, corrected for spin–orbit coupling", "program": "our DFT code", "structure_from": "HSE06", "spin_orbit_shift_from": {"formation energy": "r²SCAN+SOC in VASP"}, "values": {"formation energy": -0.906}}], "the RPA": [{"method": "RPA", "program": "VASP 6.6.1", "structure_from": "r²SCAN", "uncertainty_of_the_calculation": {"formation energy": 0.09}, "notes": ["The RPA's orbitals, r²SCAN's and not PBEsol's, were chosen here partly because they matched measured energies and volumes slightly better, in tests that may have included this crystal."], "values": {"formation energy": -0.88}}]}, "without_a_value": [{"methods": ["HSE06 in VASP"], "why": "Our set-up doesn't run it."}, {"methods": ["r²SCAN in ABINIT"], "why": "Our set-up doesn't run it."}, {"methods": ["r²SCAN-L in VASP"], "why": "Our set-up doesn't run it."}, {"methods": ["AFQMC on cohesion, on r²SCAN in our DFT code"], "why": "Our set-up doesn't run it: AFQMC isn't set up for Tm, for want of an atomic dataset with which its Hartree–Fock and RPA parts are known to be sound."}, {"methods": ["diffusion Monte Carlo on cohesion, on r²SCAN in our DFT code"], "why": "Our set-up doesn't run it: This tool has no energy for a free atom of Tm."}], "notes_on_the_results": {"notes_on_several_methods": [{"methods": ["r²SCAN", "r²SCAN+rVV10", "r²SCAN+rVV10, corrected for spin–orbit coupling", "r²SCAN, corrected for spin–orbit coupling"]}]}}